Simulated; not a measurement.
{"formula": "Cu12Sb4S13", "space_group": "I-43m", "property": "relaxed structure and ground state", "method": {"name": "rVV10", "program": "VASP 6.6.1", "in_general": "The crystal is relaxed with density functional theory in VASP, a plane-wave PAW code, using rVV10, a nonlocal van der Waals functional, with spin. DFT starts from a learned potential's guess (PET-MAD or PET-OMat) where that lies near the starting structure, and from the starting structure too where the guess goes far. A few collinear magnetic orders are tried wherever a moment survives, and the relaxation keeps the starting symmetry unless such an order lowers it. All this is at 0 K, for perfectly ordered crystals, without zero-point energy, spin–orbit coupling or a Hubbard U. VASP gives the energies, forces and stresses, and our own optimiser moves the atoms and the cell, with the stress corrected for the finite cutoff."}, "structure": {"cell": {"a": 10.449}, "sites": [["Cu", "12d", 0.25, 0.5, 0], ["Cu", "12e", 0.2232, 0, 0], ["Sb", "8c", 0.2273, 0.2273, 0.2273], ["S", "2a", 0, 0, 0], ["S", "24g", 0.1164, 0.1164, 0.6345]], "relaxed_in": "rVV10", "starting_structure": "a measured one from the Crystallography Open Database", "before_relaxation": {"space_group": "I-43m", "cell": {"a": 10.329}, "sites": [["Cu", "12d", 0.25, 0.5, 0], ["Cu", "12e", 0.2178, 0, 0], ["Sb", "8c", 0.2313, 0.2313, 0.2313], ["S", "2a", 0, 0, 0], ["S", "24g", 0.116, 0.116, 0.6369]]}}, "values": {"volume_Å3_per_atom": 19.67, "density_g_per_cm3": 4.85, "formation_energy_eV_per_atom": -0.262, "band_gap_eV": 0.0, "magnetic_order": "none"}, "measured": ["Measured at 295 K: a = 10.329 Å (Pfitzner et al., Acta Crystallographica B, 1997; COD 2101864). The relaxed volume is 3.5% larger. In the measured cell, the relaxed fractional coordinates put every atom within 0.08 Å of its measured place."], "notes_on_the_results": {"notes": ["Relaxed Cu₁₂Sb₄S₁₃: space group I-43m, 29 atoms in the primitive cell, 19.67 Å³ per atom, 4.85 g/cm³", "Neighbours: Cu1 has 4 S at 2.32 Å [CuS₄ tetrahedron]. Cu2 has 3 S (2 at 2.27 and 1 at 2.33 Å) [distorted CuS₃ trigonal plane]. Sb has 3 S at 2.51 Å [SbS₃ trigonal pyramid]. S1 has 6 Cu at 2.33 Å. S2 has 3 Cu (1 at 2.27 and 2 at 2.32 Å) and 1 Sb at 2.51 Å. The shortest Cu–Cu distance is 3.30 Å and Cu–Sb 3.36 Å.", "Formation energy: −0.262 eV per atom, from fcc Cu (space group Fm-3m), rhombohedral Sb (space group R-3m) and orthorhombic S₈ (space group Fddd).", "Magnetism: no moments. No lower state came from starting with parallel spins.", "Band gap (rVV10): none, so it is a metal. Its Fermi level lies less than 0.1 eV below a gap of about 1.0 eV, with 2 holes between them for every 29 atoms. The density of states at the Fermi level, averaged over about 0.1 eV, is 0.88 per eV per atom."]}, "run_times": {"this_calculation": ["VASP, rVV10 single point, 4 runs (29 atoms): from 1.7 min (2×2×2 k-mesh, spin-polarised, light settings) to 4.0 min (4×4×4 k-mesh, spin-polarised, light settings) on 32 vCPUs, summing to 12 min.", "The learned potential PET-OMat, finite-difference Hessian to precondition DFT's relaxation (29 atoms): 8 s on 4 vCPUs (Intel Xeon).", "VASP, rVV10 relaxation (29 atoms, 32 k-points, 3 steps): 7.3 min on 32 vCPUs (AMD EPYC).", "VASP, rVV10 single point with band energies (29 atoms, 5×5×5 k-mesh, bands at 19 k-points): 5.8 min on 32 vCPUs (AMD EPYC).", "Together these used 13 vCPU-hours."]}}